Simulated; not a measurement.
{"formula": "PdSn", "space_group": "Pnma", "property": "vacancy", "of": {"defect": "Sn vacancy", "charge": 0}, "method": {"name": "r²SCAN supercell, relaxed in a fixed cell", "program": "dft", "known_error": "In 25 pure metals the vacancy's energy was 0.3 eV from the measured one on average and up to 1.1 eV off; no alloy or metallic compound was checked, and of magnetic compounds only two oxides, whose O vacancies were 0.3 and 0.9 eV too high."}, "notes": ["It is in a supercell of 48 atoms that repeats every 9.7 Å.", "In the compound the chemical potential of Sn is at most its element's, and wherever it is lower, the vacancy costs less by as much.", "The values leave out spin–orbit coupling."], "caution": "The crystal's structure or ground state is in some doubt; see the notes after the results.", "values": {"formation_energy_with_its_atom_put_in_its_element_eV": 1.91, "the_same_with_no_atom_moved_eV": 2.11, "element_as": "grey Sn (space group Fd-3m)", "change_of_net_moment_muB": 0.0}, "structure": {"cell": {"a": 6.095, "b": 3.945, "c": 6.478}, "sites": [["Pd", "4c", 0.009, 0.25, 0.1924], ["Sn", "4c", 0.1927, 0.25, 0.5916]], "relaxed_in": "r²SCAN", "starting_structure": "a measured one from the Crystallography Open Database"}, "ground_state": {"method": "r²SCAN", "program": "dft", "energy_above_hull_meV_per_atom": 0, "magnetic_order": "none"}, "notes_on_the_results": {"notes": ["Relaxing moves the nearest atoms: 6 Pd by between 0.08 Å inwards and 0.09 Å outwards.", "A learned potential (PET-OMat) gave DFT its first guess, and found no other low minimum by pushing the atoms around this vacancy.", "The remaining notes are on the crystal's structure and ground state.", "Learned potentials relaxed some other structures of this formula and put them higher, and DFT didn't calculate them, so one may still be lower."]}, "run_times": {"this_property": ["The learned potential PET-OMat, relaxations of a supercell with a vacancy (47 atoms, 1 defect position): 27 s on 16 vCPUs (AMD EPYC).", "r²SCAN relaxation in a fixed cell, 2 runs (18 k-points, 4 steps): 66 s (47 atoms) and 67 s (48 atoms) on 16 vCPUs (AMD EPYC).", "r²SCAN single point, 5 runs: from 37 s (47 atoms, 18 k-points) to 5.6 min (47 atoms, 180 k-points) on 16 vCPUs (AMD EPYC), summing to 9.9 min.", "r²SCAN single point (8 atoms, 108 k-points): 18 s on 4 vCPUs (AMD EPYC).", "Together these used 3.4 vCPU-hours.", "Its runs, timed or not, include those on the perfect crystal, but not any shared ones behind its element's energy."]}}